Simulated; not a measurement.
{"formula": "CsCuPaTe3", "space_group": "Cmcm", "property": "band gap", "method": {"name": "HSE06, without phonons or spin–orbit coupling", "program": "dft", "known_error": "We have no test on such magnets, and in our tests on four magnetic dioxides of actinides HSE06 missed the measured gap by 0.3 eV on average."}, "notes": ["Whether the gap is direct is judged in the zone of the magnetic cell, which is twice as large as the crystal's primitive cell and folds its bands.", "Spin–orbit coupling, which is left out, splits a partly filled f shell, and may change this gap markedly.", "The remaining notes are on the crystal's structure and ground state.", "Few compounds of Pa have been made, so a missing competing phase is likelier than usual.", "A partly filled 5f shell has several states in r²SCAN, and a calculation can end in one that is up to 0.1 eV per atom above the lowest, with another gap and another ranking of the magnetic orders.", "r²SCAN+rVV10 can choose the wrong magnetic order, or give one to a crystal that really has none."], "caution": "The crystal's structure or ground state is in some doubt; see the notes after the results.", "structure": {"cell": {"a": 4.392, "b": 16.687, "c": 11.513}, "sites": [["Cs", "4c", 0, 0.2577, 0.25], ["Cu", "4c", 0, 0.5333, 0.25], ["Pa", "4a", 0, 0, 0], ["Te", "4c", 0, 0.9412, 0.25], ["Te", "8f", 0, 0.377, 0.5623]], "relaxed_in": "r²SCAN+rVV10", "starting_structure": "a calculated one from the Open Quantum Materials Database"}, "values": {"band_gap_eV": 1.82, "gap_type": "indirect", "least_direct_gap_eV": 1.9, "band_gap_with_spin_orbit_eV": null}, "ground_state": {"method": "r²SCAN+rVV10", "program": "dft", "energy_above_hull_meV_per_atom": 0, "band_gap_eV": 0.76, "band_gap_with_spin_orbit_eV": 0.61, "magnetic_order": "antiferromagnetic"}, "notes_on_the_results": {"notes": ["HSE06 was started in more than one way, since it can stay in whichever state of an open shell it begins with.", "The run that is given began from a filling of the orbitals that a search in PBEsol+U had found, with a U on the d or f orbitals in its semilocal first stage alone.", "It ends 0.6 meV per atom below the state that HSE06 reaches from r²SCAN+rVV10's moments alone, on the same structure.", "Another state of the electrons lies only 0.6 meV per atom above this one in HSE06, and has other magnetic moments and a gap of about 1.7 eV, so the result hangs on a very small difference in energy.", "HSE06 with spin–orbit coupling isn't set up here for magnets. The change that the coupling makes in r²SCAN+rVV10 would leave a gap of 1.66 eV, but what it does to this partly filled shell there needn't hold in HSE06.", "The remaining notes are on the crystal's structure and ground state.", "The ground state's moments on protactinium are the spins alone, without the orbital moments that spin–orbit coupling brings. The real moments on protactinium, and their order, may be quite different, or they may vanish.", "The ground state's band edges weren't searched for again with spin–orbit coupling, so its gap with that may be too wide."]}, "run_times": {"this_property": ["HSE06 single point with band energies, 2 runs (24 atoms, 8 k-points, bands at 6 k-points, spin-polarised): 18 to 48 min each on 32 vCPUs (Intel Xeon).", "PBEsol+U single point, 2 runs (24 atoms, 4 k-points, spin-polarised): 27 s to 8.5 min each on 4 vCPUs (Intel Xeon).", "PBEsol+U search for the lowest filling of the orbitals (24 atoms, 4 k-points, spin-polarised, light settings): 5.5 min on 4 vCPUs (Intel Xeon).", "Together these used 36 vCPU-hours."]}}